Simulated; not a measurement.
{"formula": "Cs2CuPuI6", "space_group": "C2/m", "property": "magnetic ground state among collinear orders", "method": {"name": "r²SCAN+U (U = 1 eV on Pu)", "program": "dft", "known_error": "Our tests don't give its error for the magnetic order of a compound of Np or Pu, and it can choose the wrong order, or give one to a crystal that really has none."}, "notes": ["The moments are spins alone, and a site's is that within a sphere whose radius is about 0.4 of its atom's shortest bond.", "The values with spin–orbit coupling rest on a further run, with no atom moved and the spins started along c. All the others leave it out. A small change in an actinide's spin doesn't show that the coupling matters little.", "r²SCAN binds monovalent Cu in halides too weakly against divalent Cu and the metal, by 0.3 to 0.5 eV for each Cu atom in our tests against measurement. So it makes the real CuCl, CuBr and CuI unstable, and halides with less Cu too stable.", "The moments on plutonium are the spins alone, without the orbital moment, which opposes the spin and is usually as large or larger. The real moments on plutonium, and their order, may be quite different, or they may vanish. With five 5f electrons plutonium's real moment is about 1 μB at most, and with six it is zero, so a larger spin here doesn't mean a larger real moment."], "caution": "Some of these results are doubtful; see the notes after them.", "structure": {"cell": {"a": 14.156, "b": 8.635, "c": 7.344, "beta": 92.91}, "sites": [["Cs", "4i", 0.3519, 0, 0.2352], ["Cu", "2a", 0, 0, 0], ["Pu", "2c", 0, 0, 0.5], ["I", "4i", 0.1485, 0, 0.8311], ["I", "8j", 0.1066, 0.2561, 0.2999]], "relaxed_in": "r²SCAN+U (U = 1 eV on Pu)", "starting_structure": "a calculated one from the Alexandria database"}, "values": {"magnetic_order": "antiferromagnetic", "kind_of_order_is_decided_in_this_method": false, "net_moment_μB_per_formula_unit": 0.0, "site_moments_μB": {"Pu": [4.93, -4.93]}, "with_spin_orbit": {"sizes_of_spin_moments_μB": {"Pu": 4.76}}, "without_it_on_the_same_k_points": {"sizes_of_spin_moments_μB": {"Pu": 4.93}}, "list_of_orders": [{"order": "the ground state's order (spins opposed in none of the Pu–Pu pairs at 7.34 Å and half at 8.29 Å)", "energy_meV_per_magnetic_atom": -0.5}, {"order": "spins opposed in none of the Pu–Pu pairs at 7.34 Å and all at 8.29 Å", "energy_meV_per_magnetic_atom": -0.3}, {"order": "spins opposed in all of the Pu–Pu pairs at 7.34 Å and half at 8.29 Å", "energy_meV_per_magnetic_atom": -0.1}, {"order": "parallel spins", "energy_meV_per_magnetic_atom": 0}]}, "ground_state": {"method": "r²SCAN+U", "program": "dft", "energy_above_hull_meV_per_atom": 24}, "notes_on_the_results": {"notes": ["By their coarse meshes of k-points, the list's energies can be several meV off.", "The crystal's relaxation began in space group P-3m1 with 10 atoms in the primitive cell, and didn't keep that symmetry.", "The magnetic order is undecided, since the lowest states are too close to rank with confidence. One of them has a net moment of 5.0 μB per formula unit, and the values are for another. Spins are parallel out to 7.34 Å, and opposed in half of the Pu–Pu pairs at 8.29 Å and in all at 8.64 Å. The spins form alternating (1 −1 0) layers, 7.4 Å apart. With its spins parallel, the net moment is 5.00 μB per formula unit, which counts the spin outside the spheres too. The spins lie 7.3 Å or more apart and hardly couple, so they would be paramagnetic at all but the lowest temperatures.", "This is the lowest state found from six collinear starts. The list's distances and energies, per Pu, are from rougher runs with fewer k-points, on the structure relaxed from parallel spins. With the full k-points, and relaxed only where that promised a gain, this state lies 0.3 meV per Pu below parallel spins. Relaxing this order promised next to no gain, so its structure is the one to which the parallel start relaxed. In the rougher runs, an opposed order at +0.3 meV per Pu has a gap in r²SCAN+U that is 0.06 eV wider than parallel spins'. The list leaves out further states, from +0.2 up.", "The electrons with a U may settle in several states, and this is the lowest that a search found in this cell. The orbitals with a U have less symmetry than the starting structure, and the atoms were free to follow. An order of f orbitals can distort a crystal far more here than it really does.", "The ground state's band edges weren't searched for again with spin–orbit coupling, so its gap with that may be too wide."]}}